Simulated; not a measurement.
{"formula": "CaNiRhGe2", "space_group": "I-4m2", "property": "relaxed structure and formation energy", "method": {"name": "r²SCAN", "program": "dft", "known_error": "On magnetic metals in our tests, it missed measured formation enthalpies by 0.08 eV per atom and volumes by 2% on average. Its competing phases and elements may have used any of our builds. Put on one zero, their energies agreed within 0.13 meV per atom in nine of ten, but about one magnetic run in fifty ended in another state."}, "notes": ["A learned potential took the relaxation's first steps, and DFT finished it. No distortion of lower symmetry was looked for, except any that an order of spins or orbitals brings, so the crystal may be unstable against one.", "The hull is built from a list of measured and predicted phases of these elements, in the same method. Most of those were relaxed by a learned potential and then loosely by DFT, which in a few left the potential's cell as it was.", "In our tests the cohesive energies of 22 transition metals missed by 0.4 eV per atom on average, and a compound carries its elements' errors in proportion.", "The states at the Fermi level are averaged over about 0.1 eV.", "The formation energy is relative to fcc Ca, ferromagnetic fcc Ni, fcc Rh and diamond Ge.", "Our list of phases has no other structure of this formula, so none was compared."], "caution": "Some of these results are doubtful; see the notes after them.", "values": {"formation_energy_eV_per_atom": -0.673, "energy_above_hull_meV_per_atom": 39, "cohesive_energy_eV_per_atom": 4.66, "band_gap_eV": 0.0, "states_at_fermi_level_per_eV_per_atom": 0.55, "unenhanced_sommerfeld_coefficient_mJ_per_K2_per_mol_of_atoms": 1.29, "density_g_per_cm3": 6.73, "volume_Å3_per_atom": 17.11, "magnetic_order": "ferromagnetic", "kind_of_order_is_decided_in_this_method": false, "net_moment_μB_per_formula_unit": 0.36, "dimensions_of_bonding": 3, "is_polar": false, "nearest_neighbours_Å": {"Ni–Ge": 2.41, "Rh–Ge": 2.41, "Ca–Ge": 3.15}, "neighbours": {"Ca": "8 Ge at 3.15 Å, 4 Ni at 3.30 Å and 4 Rh at 3.30 Å", "Ni": "4 Ge at 2.41 Å, 4 Rh at 2.87 Å and 4 Ca at 3.30 Å", "Rh": "4 Ge at 2.41 Å, 4 Ni at 2.87 Å and 4 Ca at 3.30 Å", "Ge": "2 Ni at 2.41 Å, 2 Rh at 2.41 Å, 1 Ge at 2.61 Å and 4 Ca at 3.15 Å"}, "lowest_mixture_of_other_formulas": [{"formula": "CaNi2Ge2", "space_group": "I4/mmm", "share_of_atoms": 0.5, "formation_energy_eV_per_atom": -0.557, "structure_is_from": "the Materials Project"}, {"formula": "CaRh2Ge2", "space_group": "I4/mmm", "share_of_atoms": 0.5, "formation_energy_eV_per_atom": -0.867, "structure_is_from": "the Materials Project"}], "energy_above_that_mixture_meV_per_atom": 39}, "structure": {"cell": {"a": 4.054, "c": 10.408}, "sites": [["Ca", "2a", 0, 0, 0], ["Ni", "2c", 0, 0.5, 0.25], ["Rh", "2d", 0, 0.5, 0.75], ["Ge", "4e", 0, 0, 0.3746]], "relaxed_in": "r²SCAN", "before_relaxation": {"source": "a calculated one from the Open Quantum Materials Database", "space_group": "I-4m2", "cell": {"a": 4.11, "c": 10.397}, "sites": [["Ca", "2a", 0, 0, 0], ["Ni", "2c", 0, 0.5, 0.25], ["Rh", "2d", 0, 0.5, 0.75], ["Ge", "4e", 0, 0, 0.3746]]}}, "notes_on_the_results": {"notes": ["The magnetic order is undecided, since the lowest states are too close to rank with confidence. DFT often gives a metal weak moments that the real one lacks, so this one's may not be real."]}, "run_times": {"relaxation_and_ground_state": ["The learned potential PET-OMat, first guess at the structure, which DFT may not use (5 atoms): 9 s on 4 vCPUs (AMD EPYC).", "r²SCAN single point, 10 runs: from 8 s (5 atoms, 128 k-points, spin-polarised) to 33 s (10 atoms, 200 k-points, spin-polarised, light settings) on 4 vCPUs (AMD EPYC), summing to 2.7 min.", "r²SCAN single point, 2 runs (10 atoms, spin-polarised): 20 s (288 k-points, light settings) and 24 s (576 k-points) on 16 vCPUs (AMD EPYC).", "r²SCAN relaxation, 2 runs (5 atoms, 512 k-points, spin-polarised, 5 steps): 26 to 30 s each on 4 vCPUs (AMD EPYC).", "r²SCAN relaxation, 3 runs (spin-polarised): from 16 s (5 atoms, 1,152 k-points, 4 steps) to 33 s (10 atoms, 576 k-points, 4 steps) on 16 vCPUs (AMD EPYC), summing to 67 s.", "r²SCAN single point with band energies (5 atoms, 1,152 k-points, bands at 210 k-points, spin-polarised): 19 s on 16 vCPUs (AMD EPYC).", "Together these used 50 vCPU-minutes."]}}